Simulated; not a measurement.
{"material": "amorphous As₄₀Se₆₀", "family": "infrared chalcogenide glasses", "design": {"base": "Se", "second": "As", "second_percent": 40, "third": null, "third_percent": 0, "fourth": null, "fourth_percent": 0}, "nominal_atomic_percent": {"As": 40.0, "Se": 60.0}, "method": "One cell of this glass, which learned potentials quenched from the melt and DFT then relaxed. One cell's values scatter about the glass's. The melts were cooled under a load, which was chosen to bring six trial glasses near their measured densities. So fast a quench leaves more disorder than a real glass has, and the composition may really crystallise or unmix. VASP then calculated the cells in r²SCAN+rVV10 at one k-point, without spin. A cell counts as relaxed if no force is over 0.15 eV/Å. A learned potential proposes how the ions follow a strain or a field, and directions in which it slides are pinned. That can leave one cell's modulus a fifth too high. The moduli are Voigt's averages, an upper bound. Neighbours are counted within 0.4 Å of the sum of their covalent radii but not across four-membered rings, and their means are over the atoms. The mean bond length averages each kind of bond's median. The formation energy is from the elements' crystals and molecules, whose runs had their own cutoff and k-meshes, with no correction. The electrons' responses are plain r²SCAN's. The spectrum is of independent electrons on a finer mesh, with the empty bands raised by HSE06's shift. Tauc's line is fitted where α is 100,000 to 400,000 per cm. The index is at 1550 nm, from that spectrum alone. The index leaves out the defects' absorption, below the Tauc gap or under 0.25 eV in r²SCAN. A nearly gapless cell's index can be a fifth from the others'.", "check_against_measurements": {"summary": "Against measurements on chalcogenide films and glasses, this method's mean error, and its root-mean-square error in a change, were: density 3% low and 4% (32 cases, and 1 with no value); Young's modulus 14% low and 20% (32 cases); index 7% high and 11% (18 cases); dielectric constant κ 4% high and 24% (8 cases, and 2 with no value); Tauc gap 22% low and 29% (27 cases). Over amorphous materials of all sorts, they were 1% high and 2% for 50 bond lengths, and 1% high and 13% for 53 coordination numbers. Between like materials the Tauc gap did no better than predicting no change. There were too few cases to judge dielectric constant κ. No formation energy or thermal conductivity was compared.", "properties": {"density": {"bar": "met", "least_change_taken_as_resolved": "10%"}, "Young's modulus": {"bar": "missed, with an error in a change of 20%, against a bar of 13% and 44% for predicting no change", "least_change_taken_as_resolved": "22%"}, "refractive index": {"bar": "missed, with an error in a change of 11%, against a bar of 3.5% and 22% for predicting no change", "least_change_taken_as_resolved": "13%"}, "mean bond length": {"bar": "missed, with an error in a change of 2.7% among films, against a bar of 2% and 22% for predicting no change", "least_change_taken_as_resolved": "4%"}, "mean coordination number": {"bar": "missed, with an error in a change of 13% (15% among films), against a bar of 10% and 69% for predicting no change", "least_change_taken_as_resolved": "17%"}}, "failed": {"Tauc gap, between like materials": "an error in a change of 29%, against a bar of 9% and 24% for predicting no change"}}, "atoms_in_the_cell": {"As": 40, "Se": 60}, "density_g_per_cm3": 4.394, "youngs_modulus_gpa": 15.525, "mean_coordination": 2.42, "mean_bond_length_angstrom": 2.426, "formation_energy_ev_per_atom": -0.028, "static_dielectric_constant": 11.715, "refractive_index": 2.885, "tauc_gap_ev": 1.547, "bulk_modulus_gpa": 13.255, "shear_modulus_gpa": 5.949, "electronic_dielectric_constant": 8.028, "hse06_gap_between_levels_at_gamma_ev": 1.467, "failures": [], "structure_from_the_learned_potential": {"cubic_cell_side_angstrom": 14.209, "positions_angstrom": {"As": [[0.067, 3.454, 5.374], [11.851, 11.697, 2.781], [8.579, 6.736, 10.058], [11.589, 3.551, 4.908], [4.546, 10.766, 4.999], [2.232, 12.043, 2.331], [9.925, 9.39, 0.689], [3.911, 7.908, 0.967], [4.995, 4.89, 11.084], [13.787, 11.8, 4.569], [4.798, 13.348, 11.449], [13.769, 9.002, 10.156], [3.26, 7.982, 9.937], [7.968, 13.85, 13.175], [2.62, 2.429, 7.834], [7.501, 7.435, 13.345], [13.97, 7.925, 4.994], [0.87, 3.733, 1.765], [13.792, 1.41, 10.508], [10.166, 3.432, 8.873], [10.394, 9.795, 11.658], [5.387, 0.273, 1.643], [11.877, 13.657, 0.053], [8.773, 2.639, 0.102], [7.546, 2.477, 11.283], [8.989, 1.381, 6.942], [6.572, 6.496, 2.914], [13.344, 10.02, 6.186], [3.323, 2.118, 13.722], [3.014, 7.011, 6.359], [11.104, 7.043, 3.426], [6.793, 13.298, 6.05], [2.287, 10.685, 13.397], [12.132, 3.697, 12.713], [1.232, 1.182, 5.12], [0.304, 12.378, 11.325], [6.464, 6.084, 6.219], [10.876, 8.934, 8.324], [4.86, 13.845, 8.947], [8.347, 1.842, 3.283]], "Se": [[1.044, 0.617, 7.417], [6.497, 3.686, 9.494], [9.938, 12.46, 13.363], [1.619, 0.117, 10.67], [1.663, 9.833, 1.676], [12.769, 9.746, 12.234], [11.385, 14.016, 2.424], [9.717, 10.507, 2.805], [12.931, 13.573, 5.718], [8.202, 3.916, 2.015], [5.311, 8.533, 2.844], [0.894, 5.516, 0.16], [0.272, 11.124, 9.282], [6.881, 12.172, 11.824], [11.18, 2.383, 0.321], [7.073, 13.093, 8.464], [9.904, 7.036, 1.341], [12.451, 5.981, 7.873], [12.462, 13.675, 10.942], [3.501, 5.605, 9.351], [3.439, 11.413, 11.122], [11.317, 1.77, 7.532], [12.05, 4.584, 9.853], [11.82, 4.773, 2.891], [1.39, 8.059, 11.483], [3.418, 2.242, 5.607], [6.944, 11.014, 5.379], [14.118, 2.408, 12.728], [8.685, 7.969, 7.982], [1.214, 4.898, 3.879], [3.61, 12.76, 5.953], [9.204, 13.634, 5.622], [9.656, 1.676, 10.444], [5.678, 1.889, 14.002], [8.429, 4.321, 12.618], [7.459, 13.319, 1.277], [3.197, 3.351, 11.662], [1.945, 8.466, 7.975], [10.264, 10.923, 9.54], [2.626, 12.907, 0.11], [6.012, 1.458, 3.649], [10.821, 5.376, 6.356], [3.251, 3.611, 1.441], [10.944, 9.817, 6.078], [10.599, 7.431, 11.18], [5.133, 8.056, 6.749], [3.527, 11.968, 8.207], [4.398, 9.544, 13.494], [13.106, 8.264, 2.756], [2.092, 8.419, 4.546], [12.86, 5.772, 13.768], [5.198, 5.119, 4.414], [8.613, 3.188, 5.282], [5.484, 6.324, 14.125], [4.608, 11.769, 2.809], [12.871, 11.439, 0.662], [8.021, 7.191, 4.756], [7.573, 9.61, 0.185], [0.931, 4.175, 7.459], [6.879, 8.11, 11.088]]}}, "structure_relaxed_by_dft": {"cubic_cell_side_angstrom": 14.299, "positions_angstrom": {"As": [[0.006, 3.545, 5.501], [12.006, 11.847, 2.754], [8.781, 6.7, 10.176], [11.662, 3.556, 4.95], [4.536, 10.875, 4.983], [2.158, 12.123, 2.27], [10.074, 9.458, 0.849], [4.104, 8.044, 0.987], [5.046, 4.928, 11.208], [13.837, 11.914, 4.659], [4.832, 13.537, 11.433], [13.945, 9.061, 10.168], [3.321, 7.994, 9.854], [7.967, 13.919, 13.301], [2.582, 2.315, 7.821], [7.693, 7.494, 13.478], [14.042, 7.977, 4.933], [0.846, 3.735, 1.939], [13.684, 1.304, 10.638], [10.225, 3.357, 8.903], [10.586, 9.784, 11.758], [5.344, 0.351, 1.636], [11.844, 13.778, 0.041], [8.834, 2.714, 0.138], [7.633, 2.495, 11.436], [9.083, 1.286, 6.92], [6.681, 6.565, 3.0], [13.39, 10.02, 6.202], [3.309, 2.209, 13.883], [3.032, 7.075, 6.289], [11.246, 7.095, 3.508], [6.863, 13.341, 6.11], [2.422, 10.722, 13.478], [12.157, 3.661, 12.79], [1.099, 1.269, 5.067], [0.484, 12.426, 11.335], [6.505, 6.164, 6.324], [10.951, 8.96, 8.36], [4.993, 13.935, 8.902], [8.354, 1.824, 3.274]], "Se": [[0.925, 0.57, 7.336], [6.492, 3.642, 9.66], [9.903, 12.485, 13.525], [1.549, 0.187, 10.612], [1.668, 9.898, 1.609], [12.99, 9.84, 12.257], [11.503, 14.164, 2.474], [9.816, 10.764, 2.853], [12.839, 13.606, 5.798], [8.197, 3.947, 2.061], [5.547, 8.669, 2.86], [0.788, 5.408, 0.2], [0.284, 11.21, 9.26], [6.863, 12.299, 11.885], [11.238, 2.506, 0.428], [7.165, 13.005, 8.511], [9.788, 7.152, 1.584], [12.486, 5.934, 7.895], [12.552, 13.579, 11.21], [3.576, 5.582, 9.408], [3.37, 11.653, 11.179], [11.392, 1.705, 7.539], [12.111, 4.494, 9.865], [11.868, 4.798, 2.938], [1.509, 8.179, 11.484], [3.285, 2.244, 5.541], [6.954, 11.093, 5.307], [14.181, 2.434, 12.762], [8.782, 7.89, 8.056], [1.167, 4.997, 3.991], [3.64, 12.882, 5.927], [9.262, 13.65, 5.573], [9.694, 1.659, 10.517], [5.671, 1.955, 14.075], [8.566, 4.371, 12.716], [7.37, 13.393, 1.287], [3.167, 3.507, 11.86], [1.89, 8.403, 7.961], [10.282, 10.889, 9.65], [2.657, 12.969, 0.04], [6.023, 1.453, 3.678], [10.826, 5.386, 6.41], [3.233, 3.671, 1.545], [10.996, 9.853, 6.119], [10.841, 7.435, 11.204], [5.124, 8.137, 6.772], [3.543, 12.138, 8.182], [4.603, 9.699, 13.629], [13.173, 8.339, 2.688], [2.055, 8.542, 4.515], [12.876, 5.746, 13.858], [5.237, 5.225, 4.506], [8.688, 3.127, 5.274], [5.653, 6.43, 14.266], [4.527, 11.889, 2.775], [12.916, 11.602, 0.578], [8.098, 7.251, 4.875], [7.77, 9.719, 0.104], [0.974, 4.163, 7.59], [7.103, 8.111, 11.199]]}}, "run_times": ["melt and quench on a learned NEP in LAMMPS, and an anneal on PET-MAD-S 1.6, 6 runs (100 atoms): 1,158 to 1,281 s each on 4 vCPUs (AMD EPYC).", "r²SCAN+rVV10 relaxation in VASP, 6 runs (100 atoms): 591 to 2,623 s each on 16 vCPUs (AMD EPYC, Intel Xeon).", "r²SCAN response to a field in VASP, 3 runs (100 atoms): 1,380 to 2,401 s each on 16 vCPUs (AMD EPYC, Intel Xeon).", "r²SCAN+rVV10 force constants in VASP, 3 runs (100 atoms): 415 to 450 s each on 16 vCPUs (AMD EPYC, Intel Xeon).", "r²SCAN+rVV10 elastic constants in VASP, 6 runs (100 atoms): 533 to 1,051 s each on 16 vCPUs (AMD EPYC, Intel Xeon).", "HSE06 levels in VASP, 4 runs (100 atoms): 165 to 238 s each on 16 vCPUs (AMD EPYC, Intel Xeon).", "r²SCAN optical spectrum in VASP, 4 runs (100 atoms): 398 to 748 s each on 16 vCPUs (AMD EPYC, Intel Xeon).", "r²SCAN response to a field in VASP, with no result: 75 s on 16 vCPUs (AMD EPYC)."]}